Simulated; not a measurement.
{"formula": "Y2NiSn2", "space_group": "C2/m", "property": "band gap", "method": {"name": "HSE06, without phonons or spin–orbit coupling", "program": "dft", "known_error": "In our tests HSE06 closed several narrow gaps, of up to 0.3 eV, and an optical one of 0.75 eV. A zero can also be false where the real crystal has a lower symmetry."}, "caution": "The crystal's structure or ground state is in some doubt; see the notes after the results.", "values": {"band_gap_eV": 0.0}, "structure": {"cell": {"a": 10.884, "b": 4.447, "c": 10.801, "beta": 117.31}, "sites": [["Y", "4i", 0.0021, 0, 0.3324], ["Y", "4i", 0.1855, 0, 0.1116], ["Ni", "4i", 0.2782, 0, 0.6588], ["Sn", "4i", 0.3396, 0, 0.4397], ["Sn", "4i", 0.4804, 0, 0.1258]], "relaxed_in": "r²SCAN", "starting_structure": "a calculated one from the Alexandria database"}, "ground_state": {"method": "r²SCAN", "program": "dft", "energy_above_hull_meV_per_atom": 19, "band_gap_eV": 0.0, "band_gap_with_spin_orbit_eV": 0.0, "magnetic_order": "ferromagnetic", "kind_of_order_is_decided_in_this_method": false}, "notes_on_the_results": {"notes": ["Neither spin has a gap at the Fermi level in HSE06.", "The remaining notes are on the crystal's structure and ground state.", "The magnetic order is undecided, since the lowest states are too close to rank with confidence. DFT often gives a metal weak moments that the real one lacks, so this one's may not be real."]}, "run_times": {"this_property": ["HSE06 single point with band energies (10 atoms, 100 k-points, bands at 10 k-points, spin-polarised): 2.0 min on 16 vCPUs (AMD EPYC)."]}}